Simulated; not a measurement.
{"formula": "NaPO3", "space_group": "P-1", "property": "point defect", "of": {"defect": "N on O's site", "site": ["O", "2i", 0.132, 0.9133, 0.2424]}, "method": {"name": "r²SCAN supercell at one k-point, searched from several starting structures in PBEsol, relaxed in VASP, given its energies by single points in our DFT code, corrected for its size, and set against HSE06's band edges", "program": "VASP 6.6.1 for the supercells' structures, with our DFT code for their energies, our DFT code for the band edges and the permittivity, and pydefect 0.10.1 for the correction", "known_error": "Twenty-four acceptors' levels were 0.26 eV from measured ones on average, and mostly too deep; formation energies were 0.5 eV off for Schottky and Frenkel pairs, nearly all in halides, and a like calculation of neutral oxygen vacancies was 0.8 eV off. All those tests but the oxygen vacancies' had VASP's energies for the supercells, and not our DFT code's. The cells weren't relaxed again in our DFT code, which would usually change the energies only slightly. A capture's relaxation and emission peak are more sensitive to that."}, "notes": ["The remaining notes are on the crystal's structure and ground state.", "The gap in r²SCAN is typically 20 to 30% too narrow, by our tests."], "caution": "Some of these results are doubtful; see the notes after them.", "structure": {"cell": {"a": 7.017, "b": 7.066, "c": 7.832, "alpha": 93.61, "beta": 103.12, "gamma": 90.01}, "sites": [["Na", "2i", 0.0551, 0.2516, 0.2799], ["Na", "2i", 0.256, 0.4769, 0.0148], ["Na", "2i", 0.4215, 0.7434, 0.7017], ["P", "2i", 0.0405, 0.7369, 0.3187], ["P", "2i", 0.2806, 0.9461, 0.1162], ["P", "2i", 0.3792, 0.2644, 0.6784], ["O", "2i", 0.0431, 0.5623, 0.2016], ["O", "2i", 0.1271, 0.7334, 0.5099], ["O", "2i", 0.132, 0.9133, 0.2424], ["O", "2i", 0.1772, 0.1839, 0.7105], ["O", "2i", 0.2424, 0.8062, 0.962], ["O", "2i", 0.2755, 0.1541, 0.0956], ["O", "2i", 0.3658, 0.2694, 0.4873], ["O", "2i", 0.4415, 0.4381, 0.7968], ["O", "2i", 0.4893, 0.9124, 0.247]], "relaxed_in": "r²SCAN", "starting_structure": "a calculated one from the Materials Project"}, "values": {"host_band_gap_eV": 7.2, "stable_charges": [0, -1], "further_charges_may_be_stable": true, "transition_levels": [{"charges": "0/-1", "above_valence_band_eV": 2.6, "below_conduction_band_eV": 4.6}], "formation_energy_with_fermi_level_at_valence_band_top_eV": {"0": 2.24, "-1": 4.84}, "formation_energy_with_fermi_level_in_mid_gap_eV": 1.24, "growth_for_these_energies": {"favours_the_defect": "most", "chemical_potentials_from_elements_at_0_K_eV": {"N": -1.03, "O": -3.32}, "in_equilibrium_with": ["N₂ gas at 1000 K and 1 bar", "elemental P", "solid Na₅P₃O₁₀ from the Materials Project"]}, "unpaired_electrons": {"0": 1, "-1": 0}, "capture_of_a_carrier": {"charge_before": 0, "captures": "electron", "zero_phonon_line_eV": 4.6, "relaxation_energy_eV": 1.37, "mean_phonon_energy_meV": 91, "huang_rhys_factor": 15.0, "classical_barrier_to_nonradiative_capture_eV": 1.92, "emission_peak_if_radiative_eV": 3.24, "emission_width_at_300_K_eV": 0.86}}, "ground_state": {"method": "r²SCAN", "program": "our DFT code", "energy_above_hull_meV_per_atom": 0, "magnetic_order": "none"}, "notes_on_the_results": {"notes": ["Charges from +1 to −1 were calculated, in a supercell of 90 atoms whose images lie 10.0 Å apart. There, at one mean-value k-point, away from Γ, VASP relaxed eleven defect structures with PBEsol, and then, with r²SCAN, the best at each charge that the defect held. A relaxation stops, often at its first step in the second functional, once it is predicted to gain under 4 meV more in the first or 8 meV in the second, and that gain is counted. One that runs out of steps may have up to 50 meV left. The size correction (after Kumagai and Oba) uses a static permittivity of 4.6 to 5.8 by axis. Of three sites it is on the one that is lowest at a charge of −1, by 1.82 and 1.93 eV in PBEsol. Its other charges were started only there, and on another site its levels may differ. Of the nine sites that O has, only three were calculated.", "Aligned by the mean electrostatic potential, HSE06's valence-band top lies 0.85 eV below r²SCAN's, and its conduction-band bottom 0.33 eV above r²SCAN's, whose gap is 6.02 eV with the supercell's settings. Unless it is said below, a deep level stays put while those edges move, so its depth changes by that edge's shift.", "The formation energies and levels are from single points in our DFT code with r²SCAN, at the same k-point, on the structures that VASP relaxed: the perfect cell's and the defect's at charges of +1, 0 and −1. The elements' energies are our DFT code's too, as the chemical potentials are. The structures, the spins, the orbitals that decide which states count and the relaxation that follows a capture are VASP's. So are r²SCAN's own gap and band edges above, and the energy by which the perfect crystal traps a carrier, which therefore compares only roughly with the energies here.", "At a charge of −1, it has 2 P at 1.58 Å and 1 Na at 2.37 Å, where O had 2 P at 1.61 Å and 1 Na at 2.46 Å. At a charge of 0, with one unpaired electron and 60% of the atoms' spin on one N, it has 2 P at 1.63 Å, where O had 2 P at 1.61 Å. At a charge of +1, it has 2 P at 1.62 Å, where O had 2 P at 1.61 Å.", "At a charge of 0 the defect can capture an electron from the conduction-band bottom, which frees 4.60 eV. The atoms then move, by 2.4 amu^½ Å in mass-weighted distance, and give 1.37 eV to phonons, so the emission peaks at 3.24 eV. Of that relaxation, 0.45 eV is the correction for the cell's size, mostly for the ions' polarisation beyond it. The motion and its forces are only those within the cell. By the forces that set off that motion, the phonons' mean energy is 91 meV, and so the Huang–Rhys factor is 15. That makes the band 0.83 eV wide at half its height in the cold, and 0.86 eV at 300 K. The two states' parabolas cross 1.9 eV up, which is the classical barrier to capture without light. Any error in HSE06's gap passes into these energies. Stiff modes rule the phonons' mean energy, so the Huang–Rhys factor is a lower bound. The electron is taken from its band's edge, though by this method it first traps itself in this crystal, by 1.59 eV, which would lower the zero-phonon line by as much. In our tests in GaN, this method's emission peaks were 0.15 to 0.9 eV too low.", "At a charge of +1, but for the move of the valence-band top to HSE06's, holes are bound hardly more deeply than in the perfect crystal, if at all, and may lie on the host. So that charge isn't counted. Whether a charge more positive than 0 is stable isn't known, since that turns on an energy that this method can't give.", "These numbers aren't settled, and are only for information. With the Fermi level at the valence-band top, the formation energy came out at 1.95 eV at a charge of +1. Counted from the valence-band top, the runs put the level (+1/0) at 0.29 eV.", "N₂ and O₂ are taken as no richer than at 1000 K and 1 bar, and all else is at 0 K. With the Fermi level less than 2.36 eV below the conduction-band bottom its energy is below zero, so it would form until it had pushed the Fermi level back.", "Only the nearest neighbours are listed, so longer bonds may be left out. HSE06 often makes so wide a gap too narrow, by a few tenths of an eV or, in the widest, by over 2 eV, so levels may lie further from one edge or both than is given, and one just inside the true gap may be missed. The edges' error also passes into the formation energies of charged states, and of those with a shallow or localised carrier."]}, "run_times": {"this_property": ["Our DFT code, r²SCAN single point (30 atoms, 24 k-points): 26 s on 4 vCPUs (Intel Xeon Platinum 8259CL).", "Our DFT code, HSE06 single point with band energies (30 atoms, 18 k-points, bands at 1 k-point): 1.8 min on 16 vCPUs (AMD EPYC).", "Our DFT code, r²SCAN single point with band energies (30 atoms, 48 k-points, bands at 4 k-points): 10 s on 16 vCPUs (AMD EPYC).", "Our DFT code, r²SCAN DFPT Γ-point phonons, permittivity and Born charges with their ground state (30 atoms, 24 k-points, further k-points of its own for the field's response): 53 s on 16 vCPUs (AMD EPYC).", "pydefect, finite-size charge corrections, 12 runs: 2 to 4 s each on 4 vCPUs (AMD EPYC), summing to 36 s.", "Our DFT code, r²SCAN single point, 4 runs (90 atoms, 1 k-point): from 38 s to 68 s (spin-polarised) on 4 vCPUs (Intel Xeon), summing to 3.8 min.", "Its runs, timed or not, include those on the perfect crystal, and any on an element, but not those behind its hull of competing phases."]}}